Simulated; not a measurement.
{"formula": "ZnSiO3", "space_group": "C2/c", "property": "Seebeck coefficient against doping and temperature", "of": {"carriers": "holes"}, "method": {"name": "Boltzmann equation at a constant relaxation time, on r²SCAN's bands with spin–orbit coupling", "program": "The DFT code and BoltzTraP2 26.3.1", "known_error": "In our only tests with gaps over 1 eV in r²SCAN, on three oxides and TiCoSb, whose gaps reach 2.2 eV, it fell short of all 14 measured coefficients, typically by a third."}, "notes": ["BoltzTraP2 interpolated the bands from 155 k-points that symmetry leaves distinct, and misses further points near the edges by about 3 meV.", "Each mass is that of one parabolic band with as many holes and the same conductivity or Seebeck coefficient.", "The values without an axis are for grains of all orientations side by side. In so low a symmetry the axes are the conductivity's principal ones, which are found anew at each doping and temperature.", "While one sign of carrier conducts, the coefficient depends on how the relaxation time changes with energy, and not on its length. The second set of values has scattering in proportion to the density of states, which in doped crystals missed measurements by more, nearly always falling short, and sometimes had the wrong sign.", "Doping only moves the Fermi level in the static crystal's bands, which is crude at 10²¹ per cm³. Phonon drag and polarons are left out, and whether the crystal can be so doped or so heated isn't calculated.", "The remaining notes are on the crystal's structure and ground state.", "The measured crystal that matches it was made under high pressure, and may be only metastable at normal pressure.", "The gap in r²SCAN is typically 20 to 30% too narrow, by our tests."], "caution": "Some of these results are doubtful; see the notes after them.", "structure": {"cell": {"a": 9.8, "b": 9.204, "c": 5.294, "beta": 111.73}, "sites": [["Zn", "4e", 0, 0.109, 0.25], ["Zn", "4e", 0, 0.7661, 0.25], ["Si", "8f", 0.1976, 0.4154, 0.2334], ["O", "8f", 0.1207, 0.2606, 0.1253], ["O", "8f", 0.1231, 0.0865, 0.644], ["O", "8f", 0.1448, 0.4735, 0.4737]], "relaxed_in": "r²SCAN", "starting_structure": "a calculated one from the Materials Project"}, "values": {"net_doping_per_cm3": [1e+18, 1e+19, 1e+20, 1e+21], "seebeck_coefficient_microvolt_per_K": {"300 K": [697, 499, 308, 151], "600 K": [814, 615, 418, 227], "900 K": [861, 663, 465, 269]}, "seebeck_coefficient_with_scattering_by_density_of_states_microvolt_per_K": {"300 K": [596, 398, 204, 36], "600 K": [724, 526, 329, 145], "900 K": [795, 597, 399, 209]}, "seebeck_coefficient_by_axis_microvolt_per_K": {"best conducting": {"300 K": [693, 495, 305, 155], "600 K": [819, 621, 423, 233], "900 K": [861, 663, 465, 268]}, "second": {"300 K": [682, 484, 292, 134], "600 K": [799, 601, 403, 214], "900 K": [854, 656, 458, 263]}, "third": {"300 K": [736, 538, 344, 169], "600 K": [825, 627, 429, 235], "900 K": [870, 672, 474, 278]}}, "conductivity_over_relaxation_time_1e18_per_ohm_m_s": {"300 K": [0.0065, 0.065, 0.62, 4.7], "600 K": [0.0034, 0.034, 0.34, 3.0], "900 K": [0.0025, 0.025, 0.25, 2.3]}, "conductivity_over_relaxation_time_by_axis_1e18_per_ohm_m_s": {"best conducting": {"300 K": [0.0081, 0.081, 0.77, 5.7], "600 K": [0.0043, 0.043, 0.43, 3.9], "900 K": [0.0032, 0.032, 0.32, 3.0]}, "second": {"300 K": [0.0076, 0.075, 0.72, 5.0], "600 K": [0.0035, 0.035, 0.34, 3.0], "900 K": [0.0024, 0.024, 0.24, 2.2]}, "third": {"300 K": [0.0038, 0.038, 0.38, 3.3], "600 K": [0.0024, 0.024, 0.24, 2.2], "900 K": [0.0019, 0.019, 0.18, 1.8]}}, "fermi_level_below_the_valence_band_top_eV": {"300 K": [-0.14, -0.08, -0.02, 0.05], "600 K": [-0.37, -0.25, -0.13, -0.01], "900 K": [-0.62, -0.44, -0.26, -0.07]}, "conductivity_mass_in_electron_masses": {"300 K": [4.3, 4.4, 4.5, 6.0], "600 K": [8.3, 8.3, 8.4, 9.3], "900 K": [11, 11, 11, 12]}, "seebeck_mass_in_electron_masses": {"300 K": [4.8, 4.9, 5.0, 6.1], "600 K": [6.0, 6.0, 6.0, 6.1], "900 K": [5.7, 5.7, 5.7, 5.7]}, "highest_power_factor_over_relaxation_time_1e10_W_per_m_K2_s": {"300 K": 11, "600 K": 16, "900 K": 17}, "doping_at_that_power_factor_per_cm3": {"300 K": 1e+21, "600 K": 1e+21, "900 K": 1e+21}, "seebeck_coefficient_at_that_power_factor_microvolt_per_K": {"300 K": 153, "600 K": 227, "900 K": 269}, "gap_of_these_bands_eV": 4.21}, "ground_state": {"method": "r²SCAN", "program": "dft", "energy_above_hull_meV_per_atom": 28, "magnetic_order": "none"}, "notes_on_the_results": {"notes": ["The bands have a gap of 4.21 eV, against a gap of 4.21 eV without spin–orbit coupling.", "Within 0.3 eV of their top, the valence bands have maxima at the zone-boundary point k = (0, 1, 0) (one valley), at the zone-boundary point k = (0, 0, 0.5) (one valley, 0.07 eV lower), at the zone-boundary point k = (0, 0, 0.5) (one valley, 0.11 eV lower), at the zone-boundary point k = (0, 1, 0) (one valley, 0.21 eV lower) and further off at other points. Here k is in the reciprocal axes of the conventional cell. Valleys with a barrier of under 15 meV between them count as one.", "The highest power factor is sought among the dopings of 10¹⁷ to 10²¹ per cm³ that give the coefficient the carriers' own sign, and leave the Fermi level within 0.5 eV of the gap. At 600 and 900 K it is still rising at one of those limits.", "The remaining notes are on the crystal's structure and ground state.", "The crystal's relaxation began in space group P2_1/c with 40 atoms in the primitive cell, and ended within 0.03 Å of the higher symmetry of space group C2/c."]}, "run_times": {"this_property": ["r²SCAN+SOC single point with band energies, 3 runs (20 atoms, 45 k-points): from 17 s (bands at 41 k-points) to 38 s (bands at 100 k-points) on 16 vCPUs (AMD EPYC), summing to 78 s.", "BoltzTraP2, band interpolation and Boltzmann transport (20 atoms, 12 bands, 155 irreducible k-points): 5 s on 4 vCPUs (AMD EPYC).", "BoltzTraP2, band interpolation and search for valleys (20 atoms, 12 bands, 155 irreducible k-points): 2 s on 4 vCPUs (AMD EPYC).", "Together these used 21 vCPU-minutes."]}}